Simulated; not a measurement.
{"material": "amorphous As₃₅Ge₃₀Se₃₅", "family": "infrared chalcogenide glasses", "design": {"base": "Ge", "second": "Se", "second_percent": 35, "third": "As", "third_percent": 35, "fourth": null, "fourth_percent": 0}, "nominal_atomic_percent": {"As": 35.0, "Ge": 30.0, "Se": 35.0}, "method": "One cell of this glass, which learned potentials quenched from the melt and DFT then relaxed. One cell's values scatter about the glass's. The melts were cooled under a load, which was chosen to bring six trial glasses near their measured densities. So fast a quench leaves more disorder than a real glass has, and the composition may really crystallise or unmix. VASP then calculated the cells in r²SCAN+rVV10 at one k-point, without spin. A cell counts as relaxed if no force is over 0.15 eV/Å. A learned potential proposes how the ions follow a strain or a field, and directions in which it slides are pinned. That can leave one cell's modulus a fifth too high. The moduli are Voigt's averages, an upper bound. Neighbours are counted within 0.4 Å of the sum of their covalent radii but not across four-membered rings, and their means are over the atoms. The mean bond length averages each kind of bond's median. The formation energy is from the elements' crystals and molecules, whose runs had their own cutoff and k-meshes, with no correction. The electrons' responses are plain r²SCAN's. The spectrum is of independent electrons on a finer mesh, with the empty bands raised by HSE06's shift. Tauc's line is fitted where α is 100,000 to 400,000 per cm. The index is at 1550 nm, from that spectrum alone. The index leaves out the defects' absorption, below the Tauc gap or under 0.25 eV in r²SCAN. A nearly gapless cell's index can be a fifth from the others'.", "check_against_measurements": {"summary": "Against measurements on chalcogenide films and glasses, this method's mean error, and its root-mean-square error in a change, were: density 3% low and 4% (32 cases, and 1 with no value); Young's modulus 14% low and 20% (32 cases); index 7% high and 11% (18 cases); dielectric constant κ 4% high and 24% (8 cases, and 2 with no value); Tauc gap 22% low and 29% (27 cases). Over amorphous materials of all sorts, they were 1% high and 2% for 50 bond lengths, and 1% high and 13% for 53 coordination numbers. Between like materials the Tauc gap did no better than predicting no change. There were too few cases to judge dielectric constant κ. No formation energy or thermal conductivity was compared.", "properties": {"density": {"bar": "met", "least_change_taken_as_resolved": "10%"}, "Young's modulus": {"bar": "missed, with an error in a change of 20%, against a bar of 13% and 44% for predicting no change", "least_change_taken_as_resolved": "22%"}, "refractive index": {"bar": "missed, with an error in a change of 11%, against a bar of 3.5% and 22% for predicting no change", "least_change_taken_as_resolved": "13%"}, "mean bond length": {"bar": "missed, with an error in a change of 2.7% among films, against a bar of 2% and 22% for predicting no change", "least_change_taken_as_resolved": "4%"}, "mean coordination number": {"bar": "missed, with an error in a change of 13% (15% among films), against a bar of 10% and 69% for predicting no change", "least_change_taken_as_resolved": "17%"}}, "failed": {"Tauc gap, between like materials": "an error in a change of 29%, against a bar of 9% and 24% for predicting no change"}}, "atoms_in_the_cell": {"As": 36, "Ge": 31, "Se": 36}, "density_g_per_cm3": 4.711, "youngs_modulus_gpa": 32.364, "mean_coordination": 2.951, "mean_bond_length_angstrom": 2.457, "formation_energy_ev_per_atom": -0.042, "bulk_modulus_gpa": 24.428, "shear_modulus_gpa": 12.65, "failures": [], "structure_from_the_learned_potential": {"cubic_cell_side_angstrom": 13.903, "positions_angstrom": {"As": [[7.152, 13.11, 5.292], [7.631, 2.387, 6.072], [2.41, 12.917, 1.696], [8.514, 8.563, 8.319], [0.323, 11.651, 5.684], [12.706, 8.827, 8.721], [0.649, 12.228, 11.907], [5.76, 7.658, 6.861], [7.544, 4.767, 6.511], [5.296, 13.599, 6.821], [1.732, 5.027, 11.298], [5.012, 2.705, 12.118], [8.069, 7.496, 11.755], [3.534, 0.16, 13.684], [0.236, 5.498, 6.472], [4.338, 10.54, 5.185], [0.406, 1.758, 11.317], [5.921, 11.775, 3.67], [12.73, 13.661, 2.402], [5.371, 10.08, 7.396], [6.58, 9.335, 11.175], [1.141, 9.799, 11.486], [10.824, 7.048, 5.469], [10.632, 0.351, 5.921], [8.863, 2.531, 9.919], [6.868, 10.213, 13.458], [7.943, 2.825, 3.678], [5.093, 6.873, 9.087], [3.602, 7.387, 5.658], [10.861, 5.118, 2.085], [9.24, 4.782, 4.563], [8.955, 9.5, 10.598], [3.582, 2.641, 0.258], [8.995, 6.261, 1.028], [0.888, 12.873, 7.757], [3.234, 12.599, 5.873]], "Ge": [[10.128, 8.45, 0.702], [3.978, 13.3, 3.598], [8.359, 3.696, 12.074], [10.006, 9.066, 4.415], [7.917, 11.062, 6.621], [3.997, 7.239, 3.23], [1.509, 3.243, 12.976], [7.905, 6.439, 3.226], [13.202, 7.368, 4.935], [6.576, 13.423, 9.05], [2.468, 5.15, 5.502], [2.845, 8.72, 0.56], [10.715, 7.642, 7.835], [7.516, 6.65, 9.547], [5.245, 1.967, 5.833], [9.342, 0.809, 0.061], [13.7, 2.38, 7.711], [5.169, 4.409, 8.667], [6.617, 12.527, 12.659], [1.836, 6.287, 2.396], [8.748, 4.71, 8.659], [1.899, 8.57, 7.119], [13.468, 9.635, 13.407], [3.507, 3.549, 10.369], [13.558, 12.071, 9.676], [12.966, 3.315, 4.611], [13.558, 9.372, 6.418], [13.268, 7.127, 2.289], [11.448, 3.872, 0.025], [12.803, 13.537, 4.902], [9.752, 1.168, 3.705]], "Se": [[11.033, 5.439, 8.678], [13.644, 3.93, 10.466], [8.728, 13.461, 12.031], [5.678, 5.53, 3.119], [12.656, 0.16, 8.498], [2.328, 1.454, 9.905], [11.926, 7.875, 13.076], [11.383, 9.485, 2.5], [8.002, 2.725, 0.331], [12.563, 11.829, 13.218], [11.319, 2.65, 6.463], [5.748, 13.756, 0.596], [2.752, 6.413, 0.155], [9.264, 13.375, 2.051], [3.299, 9.927, 12.506], [11.831, 2.037, 2.714], [13.771, 4.234, 0.509], [4.547, 1.707, 3.592], [7.718, 8.731, 3.891], [8.606, 12.361, 8.636], [0.781, 9.478, 1.613], [10.404, 4.972, 12.049], [5.13, 12.614, 10.756], [10.239, 11.04, 5.681], [1.331, 6.588, 8.356], [3.552, 3.449, 6.902], [4.599, 9.205, 2.055], [2.311, 4.145, 3.356], [0.924, 0.84, 1.946], [11.472, 1.527, 13.228], [3.099, 10.032, 8.519], [9.232, 10.486, 13.712], [11.58, 10.812, 9.449], [6.23, 4.836, 12.138], [6.668, 1.901, 9.242], [0.545, 1.41, 5.394]]}}, "structure_relaxed_by_dft": {"cubic_cell_side_angstrom": 14.004, "positions_angstrom": {"As": [[7.098, 13.458, 5.357], [7.537, 2.505, 6.107], [2.636, 13.069, 1.506], [8.579, 8.774, 8.586], [0.43, 11.463, 5.627], [12.775, 9.038, 8.785], [0.5, 12.163, 11.692], [5.848, 7.761, 6.766], [7.64, 4.91, 6.569], [5.049, 0.089, 6.73], [1.727, 4.99, 11.304], [5.032, 2.698, 12.086], [8.112, 7.527, 11.954], [3.693, 0.362, 13.668], [0.241, 5.459, 6.633], [4.54, 10.803, 5.108], [0.531, 1.647, 11.517], [6.184, 11.996, 3.65], [13.016, 13.707, 2.573], [5.747, 10.301, 7.202], [6.695, 9.475, 11.502], [1.035, 9.7, 11.47], [10.646, 7.055, 5.873], [10.857, 0.297, 6.106], [8.868, 2.426, 9.897], [7.079, 10.3, 13.832], [8.172, 2.782, 3.749], [5.151, 7.016, 9.027], [3.624, 7.628, 5.614], [10.83, 4.949, 2.14], [9.323, 4.844, 4.663], [9.068, 9.586, 10.893], [3.711, 2.828, 0.229], [9.03, 6.142, 0.996], [1.36, 12.287, 7.78], [3.316, 12.927, 5.514]], "Ge": [[10.215, 8.323, 0.694], [4.253, 13.542, 3.323], [8.488, 3.588, 12.072], [9.938, 8.98, 4.57], [7.896, 11.527, 6.713], [4.02, 7.321, 3.081], [1.613, 3.289, 13.062], [7.962, 6.381, 3.221], [13.005, 7.145, 5.151], [6.38, 13.206, 9.09], [2.444, 5.382, 5.482], [2.725, 8.998, 0.512], [10.744, 7.759, 8.182], [7.557, 6.791, 9.674], [5.142, 2.198, 5.523], [9.537, 0.753, 0.112], [0.14, 2.221, 8.196], [5.285, 4.485, 8.556], [6.818, 12.609, 12.956], [1.582, 6.771, 2.582], [8.753, 4.766, 8.778], [1.811, 8.623, 7.097], [13.542, 9.7, 13.453], [3.538, 3.606, 10.286], [13.52, 12.37, 9.42], [13.174, 3.151, 4.944], [13.526, 9.286, 6.394], [12.84, 6.749, 2.588], [11.599, 3.814, 0.015], [13.074, 13.53, 5.115], [9.976, 1.108, 3.864]], "Se": [[11.074, 5.508, 8.904], [13.711, 3.782, 10.632], [8.928, 13.47, 12.215], [5.719, 5.553, 3.067], [12.539, 0.504, 9.097], [2.309, 1.454, 9.828], [12.144, 7.763, 13.339], [11.552, 8.989, 2.677], [8.168, 2.678, 0.262], [12.419, 11.73, 12.867], [11.359, 2.593, 6.576], [5.868, 0.027, 0.629], [2.263, 6.708, 0.225], [9.431, 13.464, 2.133], [3.231, 9.952, 12.438], [12.105, 1.946, 2.897], [13.895, 4.207, 0.492], [4.668, 1.888, 3.225], [7.743, 8.702, 3.768], [8.685, 12.467, 8.78], [0.748, 9.964, 1.488], [10.516, 4.908, 12.148], [5.307, 12.544, 11.168], [10.019, 11.137, 5.527], [1.213, 6.719, 8.459], [3.535, 3.66, 6.795], [4.603, 9.361, 1.923], [2.126, 4.462, 3.324], [1.102, 0.81, 2.054], [11.704, 1.456, 13.475], [2.709, 10.378, 8.471], [9.466, 10.475, 13.991], [11.574, 11.103, 8.961], [6.344, 4.768, 12.09], [6.661, 1.717, 9.415], [0.67, 1.255, 5.651]]}}, "run_times": ["melt and quench on a learned NEP in LAMMPS, and an anneal on PET-MAD-S 1.6, 6 runs (97 to 103 atoms): 1,008 to 1,659 s each on 4 vCPUs (AMD EPYC).", "r²SCAN+rVV10 relaxation in VASP, 6 runs (97 to 103 atoms): 287 to 1,244 s each on 16 vCPUs (AMD EPYC, Intel Xeon).", "r²SCAN response to a field in VASP, 4 runs (97 to 103 atoms): 1,542 to 3,059 s each on 16 vCPUs (AMD EPYC).", "r²SCAN+rVV10 force constants in VASP, 4 runs (97 to 103 atoms): 534 to 862 s each on 16 vCPUs (AMD EPYC).", "r²SCAN+rVV10 elastic constants in VASP, 6 runs (97 to 103 atoms): 588 to 1,104 s each on 16 vCPUs (AMD EPYC).", "HSE06 levels in VASP, 4 runs (97 to 103 atoms): 221 to 532 s each on 16 vCPUs (AMD EPYC).", "r²SCAN optical spectrum in VASP, 4 runs (97 to 103 atoms): 378 to 640 s each on 16 vCPUs (AMD EPYC, Intel Xeon)."]}